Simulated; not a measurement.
{"formula": "CaNb2O6", "space_group": "C2/m", "property": "refractive index and optical absorption", "method": {"name": "r²SCAN by independent particles, moved to HSE06's gap, without excitons, local fields, phonons or spin–orbit coupling", "program": "dft", "known_error": "In our tests on 54 crystals with direct gaps over 1.2 eV, it missed the refractive index measured below the gap by 3% on average, while Abbe numbers were about a quarter too high, and absorption near the edge was often only half the measured."}, "notes": ["The onsets share the error of HSE06's gap. In our tests on 35 oxides of early transition metals to which it gave over 4 eV, HSE06's gap was always wider than the measured one, mostly an edge of absorption, by 1.0 eV on average.", "Coordinates of k are in the reciprocal axes of the conventional cell.", "The remaining notes are on the crystal's structure and ground state.", "In a wide-gap oxide of Ti, V, Nb, Ta, Mo or W, the gap in r²SCAN is typically 0 to 15% below the measured edge of absorption, by our tests."], "values": {"refractive_index_at_long_wavelengths": 2.0, "electronic_permittivity": 4.0, "refractive_index_at_589_nm": 2.04, "refractive_index_at_589_nm_by_polarisation": {"along c": 1.98, "along b": 2.0, "perpendicular to the bc plane": 2.15}, "birefringence_at_long_wavelengths": 0.15, "birefringence_at_589_nm": 0.163, "abbe_number": 34, "onset_of_direct_absorption_at_1_per_μm_eV": 5.64, "onset_above_band_gap_eV": 0.36, "onset_of_direct_absorption_at_10_per_μm_eV": 5.91, "direct_absorption_at_589_nm_per_μm": 0, "efficiency_of_an_ideal_solar_cell_0.5_μm_thick_by_direct_absorption_percent": 0.0}, "measured": ["Measured on CaNb2O6 (Pbcn): refractive index 2.19 (along c, immersion in S-Se melts).", "Measured on Ca(NbO3)2 (fersmite, Pbcn): refractive index 2.1 (single crystal, middle principal value).", "Measured on CaNb2O6 (fersmite, Pbcn): refractive index 2.19 (at 589 nm, greatest principal value, natural mineral, about 6 wt% rare-earth oxides and 2 wt% TiO2).", "Measured on CaNb2O6 (Pbcn): refractive index 2.07 (along a, alpha index)."], "structure": {"cell": {"a": 9.99, "b": 3.816, "c": 7.229, "beta": 115.85}, "sites": [["Ca", "2a", 0, 0, 0], ["Nb", "4i", 0.1799, 0, 0.6305], ["O", "4i", 0.0182, 0, 0.6888], ["O", "4i", 0.2994, 0, 0.432], ["O", "4i", 0.3377, 0, 0.8803]], "relaxed_in": "r²SCAN", "starting_structure": "a calculated one from the Alexandria database"}, "ground_state": {"method": "r²SCAN", "program": "dft", "energy_above_hull_meV_per_atom": 16, "magnetic_order": "none"}, "notes_on_the_results": {"notes": ["Every transition is moved up by 1.09 eV, which makes the least direct gap 5.28 eV, as in HSE06. That is also its band gap.", "The transition across r²SCAN's least direct gap, at the zone-boundary point k = (1, 0, 0), is weak: its Kane energy 2|p|²/m is 0.11 eV, as a mean over polarisations. The first transition at that point whose mean Kane energy is 1 eV or more lies 0.96 eV higher.", "Direct absorption that is under 1 per μm, but can still matter in a thick piece, begins at the least direct gap of 5.28 eV.", "Some polarisation reaches 1 per μm at 5.61 eV, and at 5.72 eV all of them do, a spread of 0.11 eV. The first polarisation lies nearly perpendicular to the bc plane and the last along c, 82° apart.", "Up to 12 eV, the mean ε₂, smoothed, has peaks of 7.0 at 7.1 eV, 5.5 at 9.5 eV and 5.5 at 10.5 eV.", "The remaining notes are on the crystal's structure and ground state.", "The crystal lies 16 meV per atom above another structure of this formula, a measured one (COD 9000191) in space group Pbcn."]}, "run_times": {"this_property": ["HSE06 single point with band energies (9 atoms, 50 k-points, bands at 6 k-points): 35 s on 16 vCPUs (AMD EPYC).", "r²SCAN single point with independent-particle optics, 2 runs (9 atoms, 120 k-points): 8 s (1 k-point for the optics, 32 empty bands) and 2.9 min (43 empty bands) on 4 vCPUs (AMD EPYC).", "Together these used 21 vCPU-minutes."]}}